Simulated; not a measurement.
{"formula": "Ba2SrWO6", "space_group": "R-3", "property": "point defect", "of": {"defect": "La on Ba's site"}, "method": {"name": "HSE06 supercell at one k-point, with the atoms held where r²SCAN left them after a search in PBEsol, and corrected for its size", "program": "VASP 6.6.1, with our DFT code for the band gap and the permittivities, and pydefect 0.10.1 for the correction"}, "notes": ["Charges from +1 to −1 were calculated, in a supercell of 60 atoms whose images lie 10.4 Å apart. There, at one mean-value k-point, away from Γ, VASP relaxed ten defect structures with PBEsol, and then, with r²SCAN, the best at each charge that the defect held. A relaxation stops, often at its first step in the second functional, once it is predicted to gain under 4 meV more in the first or 8 meV in the second, and that gain is counted. One that runs out of steps may have up to 50 meV left. The size correction (after Kumagai and Oba) uses a static permittivity of 21 to 43 by axis.", "Only the nearest neighbours are listed, so longer bonds may be left out.", "In such a compound of W, HSE06's gap may be too wide as well as too narrow, and the levels' depths err with it.", "The remaining notes are on the crystal's structure and ground state.", "In a wide-gap oxide of Ti, V, Nb, Ta, Mo or W, the gap in r²SCAN is typically 0 to 15% below the measured edge of absorption, by our tests."], "caution": "Some of these results are doubtful; see the notes after them.", "values": {"host_band_gap_eV": 4.44, "stable_charges": [1, 0], "further_charges_may_be_stable": true, "transition_levels": [{"charges": "+1/0", "above_valence_band_eV": null, "below_conduction_band_eV": null}]}, "structure": {"cell": {"a": 6.125, "c": 14.634}, "sites": [["Ba", "6c", 0, 0, 0.2525], ["Sr", "3a", 0, 0, 0], ["W", "3b", 0, 0, 0.5], ["O", "18f", 0.0444, 0.4612, 0.2426]], "relaxed_in": "r²SCAN", "starting_structure": "a calculated one from the Materials Project"}, "ground_state": {"method": "r²SCAN", "program": "our DFT code", "energy_above_hull_meV_per_atom": 0, "magnetic_order": "none"}, "notes_on_the_results": {"notes": ["VASP then ran HSE06 on two of the defect's structures and on the perfect cell, with the atoms held. Those are the states that were stable in r²SCAN or might become so, with any other spin that lay lowest in PBEsol but that neither of the two could hold, and the hybrid hasn't tested any other charge. The valence-band top is the perfect cell's highest level, moved by r²SCAN's step from its k-point to the true top, and the gap of 4.4 eV is HSE06's by our DFT code. These values leave out spin–orbit coupling, which narrows the ground state's gap by 0.02 eV.", "As the Fermi level rises through the gap, the defect's charge goes from +1 to 0. (+1/0) isn't settled: at a charge of 0, the study in r²SCAN, with self-interaction taken out, traps its electron, and the hybrid binds it less than that study does, and by under 0.6 eV if at all, on a structure from that study. It isn't known whether the defect can turn negative.", "Counting from the valence-band top, the study from r²SCAN's energies, in the same gap, has (+1/0) at 3.83 eV. That study's energy at a charge of 0 isn't plain r²SCAN's, whose self-interaction tends to spread a carrier. The trapped electron's energy is taken from its orbital, as calculated in the same structure without that carrier.", "At a charge of +1, it has 6 O at 2.44 to 2.57 Å, where Ba had 9 O at 2.70 to 3.12 Å (of which 3 O are now 3.53 to 3.57 Å away), and lies 0.3 Å off the site.", "With self-interaction taken out, the study in r²SCAN traps an electron 0.60 eV from the conduction-band bottom, at a charge of 0. Methods can differ by half an eV or more on such a carrier, even on one structure.", "Where La has a partly filled d or f shell, its levels are less sure, since its structures and spins come from semilocal functionals, and a hybrid too can misplace such a shell. At a charge of −1 the extra electrons spread widely from each of the search's usual starting structures that settled in PBEsol, whose conduction band lies too low. So four distorted starting structures were relaxed again at a k-point where that band lies 0.07 eV higher. None gave a settled structure with those electrons localised in the gap. A DX centre isn't ruled out.", "These further numbers aren't settled. A state at a charge of 0 isn't counted, since a carrier is bound less than in r²SCAN with its self-interaction taken out. If it is counted, then by HSE06's own states, at +1 and 0, (+1/0) lies 0.30 eV below the conduction-band bottom.", "No starting structure put a second electron into the first one's distortion, so a state with two may lie lower than any here, which would deepen its level or add one.", "Another form of this crystal is 1 meV per atom lower, so this one may be unstable to a distortion that this supercell can't hold."], "on_the_method": {"known_error": "Twenty donors' levels were 0.13 eV from measured ones on average, but the eight deeper than 0.1 eV were 0.3 off and the worst 1.2."}}, "run_times": {"this_property": ["Our DFT code, r²SCAN single point (10 atoms, 4×4×4 k-mesh): 7 s on 4 vCPUs (AMD EPYC).", "Our DFT code, HSE06 single point with band energies (10 atoms, 3×3×3 k-mesh, bands at 2 k-points): 21 s on 16 vCPUs (AMD EPYC).", "Our DFT code, r²SCAN single point with band energies (10 atoms, 5×5×5 k-mesh, bands at 4 k-points): 6 s on 4 vCPUs (AMD EPYC).", "Our DFT code, r²SCAN DFPT Γ-point phonons, permittivity and Born charges with their ground state (10 atoms, 4×4×4 k-mesh, further k-points of its own for the field's response): 17 s on 16 vCPUs (AMD EPYC).", "pydefect, finite-size charge corrections, 17 runs: 2 to 4 s each on 4 vCPUs (AMD EPYC), summing to 49 s.", "Its runs, timed or not, include those on the perfect crystal, and the semilocal search for the defect's structures."]}}